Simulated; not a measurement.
{"formula": "Zn2GeSiP4", "space_group": "I-4", "property": "lattice thermal conductivity", "of": {"temperature_K": 300}, "method": {"name": "the phonons' Boltzmann equation with three-phonon, four-phonon and isotope scattering, and wave-like tunnelling between branches, on forces from r²SCAN", "program": "The DFT code, phono3py 4.13 and FourPhonon 1.3, with our own scripts for the force constants", "known_error": "In our test of r²SCAN near 300 K on 44 crystals that are bonded in three dimensions, it lay typically 13% above single crystals' measured values and 50% above polycrystals', and one in ten was off by a factor of 2."}, "notes": ["Ge and Si are ordered here on sites with like surroundings, over which a real sample may mix them at random. The conductivity is the ordered model's. Scattering by disorder is left out, so the disordered alloy's may be several times lower, above all where it mixes unlike masses.", "The conductivity is a mean over directions, for the perfect lattice as it is at 0 K, whether or not that survives to this temperature.", "The force constants were fitted to the forces in 178 randomly displaced supercells, with Born charges found by perturbation theory with r²SCAN.", "The strongest bonds set the cubic forces' share, which says little of a loosely held atom.", "The carriers' medians are weighted by the heat that each mode carries, and that of the free path needn't be the product of the other two. These medians follow whichever modes still carry the heat, so more scattering can raise them.", "Branches are counted from the lowest at each wavevector.", "The phonons' mesh has 1,210 wavevectors, and a listed mode's share of the heat is that of all its equivalent wavevectors together. The modes nearest Γ also stand for the longer waves that the mesh misses, so their shares, and those of the lowest frequencies, depend on the mesh.", "The grains' walls are taken to scatter every phonon. The values by axis within one grain have the bulk crystal's tunnelling.", "An element's sites are numbered in the order in which the structure lists them.", "Wavevectors q are in the reciprocal axes of the conventional cell.", "The remaining notes are on the crystal's structure and ground state.", "The gap in r²SCAN is typically 20 to 30% too narrow, by our tests."], "structure": {"cell": {"a": 5.413, "c": 10.595}, "sites": [["Zn", "2a", 0, 0, 0], ["Zn", "2c", 0, 0.5, 0.25], ["Ge", "2b", 0, 0, 0.5], ["Si", "2d", 0, 0.5, 0.75], ["P", "8g", 0.2395, 0.2563, 0.6277]], "relaxed_in": "r²SCAN", "starting_structure": "a calculated one from the Open Quantum Materials Database"}, "values": {"conductivity_W_per_m_K": 31, "conductivity_by_axis_W_per_m_K": {"a": 31, "b": 31, "c": 29}, "isotopically_pure_conductivity_W_per_m_K": 32, "conductivity_in_100_nm_grains_W_per_m_K": 7.4, "conductivity_by_axis_within_one_100_nm_grain_W_per_m_K": {"a": 7.7, "b": 7.7, "c": 6.9}, "frequency_below_which_heat_is_carried_in_100_nm_grains_cm-1": {"50%": 79, "90%": 158}, "percent_of_heat_by_the_lowest_three_branches_in_100_nm_grains": 72, "lattice_thermal_diffusivity_mm2_per_s": 17, "isochoric_heat_capacity_MJ_per_m3_K": 1.83, "heat_carriers": {"median_free_path_nm": 640, "median_speed_km_per_s": 3.5, "median_lifetime_ps": 150, "percent_of_heat_capacity_that_carries_half_the_heat": 0.39}, "frequency_below_which_heat_is_carried_cm-1": {"50%": 50, "90%": 91}, "percent_of_heat_by_frequency_cm-1": {"0 to 40": 37, "40 to 60": 28, "60 to 80": 19, "80 to 100": 7, "100 to 120": 2, "120 to 140": 2, "over 140": 4}, "percent_of_heat_by_branch": {"1": 39, "2": 29, "3": 25, "4": 1, "5": 1, "6": 1, "7 to 24": 5}, "modes_that_carry_the_most_heat": [{"branch": 3, "at": "q = (1/11, 0, 0)", "equivalent_wavevectors": 4, "frequency_cm-1": 34, "speed_km_per_s": 6.1, "lifetime_ps": 390, "percent_of_heat": 7.2}, {"branch": 1, "at": "q = (1/11, 0, 1/5)", "equivalent_wavevectors": 8, "frequency_cm-1": 26, "speed_km_per_s": 3.0, "lifetime_ps": 640, "percent_of_heat": 5.4}, {"branch": 3, "at": "q = (1/11, 0, 1/5)", "equivalent_wavevectors": 8, "frequency_cm-1": 55, "speed_km_per_s": 6.2, "lifetime_ps": 140, "percent_of_heat": 5.0}, {"branch": 2, "at": "q = (1/11, 0, 0)", "equivalent_wavevectors": 4, "frequency_cm-1": 25, "speed_km_per_s": 4.2, "lifetime_ps": 380, "percent_of_heat": 3.4}, {"branch": 1, "at": "q = (1/11, 1/11, 0)", "equivalent_wavevectors": 4, "frequency_cm-1": 25, "speed_km_per_s": 3.1, "lifetime_ps": 760, "percent_of_heat": 3.3}, {"branch": 3, "at": "q = (0, 0, 1/5)", "equivalent_wavevectors": 2, "frequency_cm-1": 37, "speed_km_per_s": 5.8, "lifetime_ps": 330, "percent_of_heat": 3.3}, {"branch": 2, "at": "q = (1/11, 0, 1/5)", "equivalent_wavevectors": 8, "frequency_cm-1": 36, "speed_km_per_s": 4.1, "lifetime_ps": 170, "percent_of_heat": 2.7}, {"branch": 2, "at": "q = (1/11, 1/11, 1/5)", "equivalent_wavevectors": 8, "frequency_cm-1": 35, "speed_km_per_s": 3.3, "lifetime_ps": 310, "percent_of_heat": 2.7}], "heat_capacity_weighted_anharmonic_linewidth_percent_of_frequency": 0.74, "cubic_forces_at_classical_thermal_displacements_percent_of_harmonic": 15, "four_phonon_percent_of_heat_carrying_phonons_scattering": 6, "tunnelling_percent_of_conductivity": 0}, "ground_state": {"method": "r²SCAN", "program": "dft", "energy_above_hull_meV_per_atom": 0, "magnetic_order": "none"}, "notes_on_the_results": {"notes": ["The conductivity would be 7% higher without four-phonon scattering, and 1% lower in the relaxation-time approximation.", "Our own correction for the longest sound waves, which phono3py's mesh samples poorly, gives 17% of the conductivity.", "By the fitted force constants, the lowest optical mode at Γ is 106 cm⁻¹, moving the atoms mostly perpendicular to c, with 69% of its kinetic energy on Zn (42% on Zn2 and 28% on Zn1) and 20% on P; and the lowest mode of the waves that double the cell, at q = (1/2, 1/2, 0), is 83 cm⁻¹, moving the atoms mostly perpendicular to c, with 51% of its kinetic energy on Zn (45% on Zn1), 25% on P and 24% on Ge.", "A separate calculation of its harmonic spectrum, by frozen waves, found no imaginary mode at its own wavevectors."]}, "run_times": {"this_property": ["Drawing of randomly displaced supercells: 2 s on 4 vCPUs (AMD EPYC).", "r²SCAN single point, 78 runs: from 7 s (40 atoms, 9 k-points) to 19 s (40 atoms, 24 k-points) on 16 vCPUs (AMD EPYC), summing to 13 min.", "r²SCAN single point, 104 runs: from 10 s (24 atoms, 12 k-points) to 32 s (32 atoms, 12 k-points) on 4 vCPUs (AMD EPYC), summing to 33 min.", "r²SCAN DFPT permittivity and Born charges with their ground state (8 atoms, 5×5×5 k-mesh, further k-points of its own for the field's response): 12 s on 16 vCPUs (AMD EPYC).", "phono3py and FourPhonon, phonon Boltzmann transport with three-phonon scattering and randomly sampled four-phonon processes, after a fit of force constants to given forces (8 atoms, 1,210 three-phonon q-points): 5.7 min on 16 vCPUs (AMD EPYC).", "Together these used 7.2 vCPU-hours."]}}